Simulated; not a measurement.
{"formula": "AlO(OH)", "space_group": "Pnma", "property": "the elastic constants, and the bulk, shear and Young's moduli", "method": {"name": "small strains, starting from the crystal as relaxed in optB86b-vdW", "program": "VASP 6.6.1", "run_in": "optB86b-vdW", "as_run": ["VASP strained the relaxed crystal, in optB86b-vdW."], "in_general": "The cell is strained slightly along each independent direction, its atoms are relaxed, and the elastic constants are read from the stresses, in the ground state's own method and magnetic order. The moduli are Hill's means for a dense polycrystal at 0 K. They say how a perfect crystal gives at first, and nothing of when it yields or breaks. Our DFT code, VASP or ABINIT gives the forces and stresses, and our own scripts fit the constants to them. Outside our DFT code they also relax the atoms, and they correct VASP's stress for its cutoff."}, "notes": ["VASP strained the relaxed crystal, in optB86b-vdW."], "values": {"bulk_modulus_in_GPa": 154, "shear_modulus_in_GPa": 117, "Young's_modulus_in_GPa": 281}, "structure": {"cell": {"a": 9.464, "b": 2.858, "c": 4.401}, "sites": [["Al", "4c", 0.1433, 0.25, 0.0484], ["O", "4c", 0.3027, 0.25, 0.7953], ["O", "4c", 0.4454, 0.25, 0.3029], ["H", "4c", 0.4088, 0.25, 0.0858]], "relaxed_in": "optB86b-vdW", "starting_structure": "a measured one from the Crystallography Open Database"}, "notes_on_the_results": {"notes": ["Elastic constants in GPa (atoms relaxed under strains of about 1%, x along a and y in the plane of a and b): C₁₁ = 333, C₁₂ = 89.7, C₁₃ = 77.9, C₂₂ = 379, C₂₃ = 49.5, C₃₃ = 263, C₄₄ = 93.4, C₅₅ = 122, C₆₆ = 126.", "A polycrystal, by Hill's mean: bulk modulus 154 GPa, shear modulus 117 GPa, Young's modulus 281 GPa, Poisson's ratio 0.20."]}, "run_times": {"this_calculation": ["The learned potential PET-OMat, finite-difference Hessian to precondition DFT's relaxation, 7 runs (16 atoms): 11 to 13 s each on 4 vCPUs (AMD EPYC), summing to 82 s.", "VASP, optB86b-vdW relaxation in a fixed cell for the elastic constants, 7 runs (16 atoms, 160 k-points): from 44 s to 2.1 min (both of those: 2 steps) on 32 vCPUs, summing to 11 min.", "Together these used 5.8 vCPU-hours."]}}